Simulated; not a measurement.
{"property": "capture of carriers at a defect's level", "host": "monoclinic ZrO₂", "formula": "ZrO2", "space_group": "P2_1/c", "defect": "Mg on a site of Zr", "symbol": "Mg_Zr", "level": "(0/-1)", "series": ["Capture at the levels of Mg_Zr in monoclinic ZrO₂", "Capture at the (0/-1) level of Mg_Zr in monoclinic ZrO₂, alone and with a neighbouring defect", "Capture at the (0/-1) level of defects on a site of Zr in monoclinic ZrO₂", "Capture at the (0/-1) level of Mg on a cation's site, in several hosts"], "method": "Every value is calculated by DFT, and not measured, in our plane-wave PAW DFT code. Each is under its method's name: the screened hybrid HSE06; DD-r²SCAN, which is r²SCAN with a share of 1/ε∞ = 0.206 of unscreened exact exchange; the middle-range hybrid HISS; or plain r²SCAN, whose gap is too narrow. The cell has 144 sites, on r²SCAN's lattice, with one mean-value k-point and smooth cutoffs centred on 510 eV (HSE06 and HISS) and 540 eV (DD-r²SCAN and r²SCAN). Each charge's start came from a search of many sites, shapes and spins in r²SCAN and HSE06, on an earlier build. HSE06 relaxed those starts. To find two states that a downhill path joins, one charge's structure is then given the other charge and relaxed. Each method relaxed both states at those spins, and followed each along the line through the minima, with closed shells kept unpolarised. Lower electronic states were searched for at both minima's structures, and not at the other points. The points take a looser SCF tolerance than the default, which moved a test's energy by under 0.2 meV. Where the carrier leaves its orbital on the defect, the difference of the two curves is extended as a straight line. Levels have Kumagai and Oba's correction (Phys. Rev. B 89, 195205), and count from that method's own band edges. The ions beyond the cell are added, as a second vibration that a point charge displaces, to the relaxation energies, Huang–Rhys factors, light, barriers and cross-sections. Cross-sections follow Alkauskas, Yan and Van de Walle (Phys. Rev. B 90, 075202), on each method's anharmonic curves. All take HSE06's electron–phonon coupling with the bands within 26 meV of the edge, uncorrected for the cell's charge, and a point charge's Sommerfeld factor at HSE06's harmonic mean mass. That analysis is by our own code. There is no spin–orbit coupling, dispersion term, vibrational entropy or narrowing of the gap by vibrations.", "lab_check": {"result": "This kind missed most of the marks that were set before it was compared with measurements. Only its levels passed. The figures are HSE06's, mostly for Si, Ge and GaN, and no gate oxide or silicon nitride was checked.", "levels": "Passed in HSE06 and DD-r²SCAN, and missed in the other two. 55 of 57 were found, and missed by 0.13 eV on average (10% of the gap), and by up to 0.67. DD-r²SCAN's missed by 0.13, HISS's by 0.18 and r²SCAN's by 0.28. Differences within a host missed by 0.14 eV, which is 90% of their mean size, though those over 0.2 eV had the right sign in 93% of pairs. The only three in oxides (Ga₂O₃ and ZnO) were all about 0.4 eV too shallow (34 to 71% of their depth). HSE06's gaps of GaN and AlN are 8% too narrow, and the other hybrids' 5 to 16% too wide. Oxides' gaps may be further off.", "relaxation_energies": "Missed. 20 were too large by 0.17 eV on average (53% of the measured mean), as an offset and not a factor, and the other hybrids' were larger still. In GaN about 0.07 eV of that comes from how the measured ones are defined. Changes within a host were good to 28%, and those over 0.1 eV had the right sign in 96% of pairs. Ten phonon energies were 37% too low, largely as they leave out the ions beyond the cell.", "light": "Missed. All 16 energies were too low, by 0.45 eV on average (17%; DD-r²SCAN's missed by 12% and HISS's by 11%) and by up to 1.3 in ZnO, though changes over 0.2 eV within a host all had the right sign. Ten widths in GaN were within 11% on average, but their order was unreliable.", "cross_sections": "Missed badly. 30 of 44 got a value. The 16 that release under three times their relaxation energy were off by a median factor of 10, and by up to 10⁵. The other 14 were off by a median factor of about 6,000, and by up to 10¹⁰ or more, nearly all too low, as were all 7 at attractive centres.", "barriers": "Missed. The cross-sections' own had a value for only 11, which missed by 0.02 eV on average, or as much as their size. Of the 16 classical barriers on the curves, 8 were under 0.1 eV, and the rest were 0.12 to 2.3 eV. So a high barrier or a small cross-section here doesn't show that the real capture is slow."}, "known_error": "A random sample, of 69 levels of 25 defects, was repeated in HSE06 in a cell about twice as large, at one k-point. In gaps over 2 eV the levels moved by 0.3% of the gap on average, the relaxation energies by 1.5% of their mean and the barriers by 5% of theirs. In narrower gaps those were 1.3%, 7% and 27%, the last mostly in a few cases. Cross-sections typically moved under twofold, but at worst by over 10⁵ (in Ge). By the later, fuller set of those repeats, about one in nine distances between the minima, and one in seven Huang–Rhys factors, moved by 10% or more. Searching 26 crossings in all coordinates changed their barriers by about 20% of their mean, and lowered 5 by over 0.1 eV. In a small cell, VASP's HSE06 repeated 172 sums of the two relaxation energies to 0.3% of their mean in the wider gaps, and to 0.5% in the narrower. In one more it ended in another electronic state, and was 55% higher. A barrier that rests on an extended curve is rough. Searching 61 defects again, with three times the random moves, found a lower state at 7 of their 183 stable charges (4%).", "definitions": "Q is the mass-weighted distance along the straight line from the higher charge's minimum (x = 0) to the lower's (x = 1). A charge's relaxation energy is its energy at the other's structure above its own minimum. Its phonon energy is from the cell's curvature along Q about that minimum, and its Huang–Rhys factor counts the phonons in its relaxation. A barrier on the curves is the least classical energy at which the two states meet, with the carrier at its band's edge. Tunnelling or a crossing off the line can make a real activation energy far lower, and a repulsive centre's field adds to it. Marcus's is (released − λ)²/4λ, for the mean relaxation energy λ, where the two are within twofold. A capture is inverted if it releases more than the final charge's relaxation energy. Light's energies are vertical ones, between the level and that band's edge. They're given where they lie in the gap and both charges keep the carrier on the defect, and don't show that it glows. A width is at half height, for a Gaussian. It takes one vibration along the line for all those in the cell, and so is narrower than they would give wherever soft and stiff ones both take part. A cross-section is for direct capture by many phonons alone, into one final structure, and is the coefficient over √(3kT/m), with the density-of-states mass. It leaves out capture through excited or hydrogen-like states, other vibrations, Auger capture and light, so a real one can be far larger. The carrier is taken to be in its band, though many oxides trap holes by themselves. A host's atom between the sites, with an empty site beside it, has sometimes just swung aside by about 1 Å, with its bonds whole. A small v is a vacancy.", "notes_with_values_in_HSE06_unless_they_name_another_method": ["In this host HSE06 traps a hole with no defect, about 0.18 eV from its band's edge. So a defect binds one only by as much as its level is deeper than that.", "Some of these results are doubtful; see the notes after them."], "band_gap_eV": {"HSE06": 5.29, "DD-r²SCAN": 6.01, "HISS": 6.14, "r²SCAN": 4.15}, "level_above_valence_band_eV": {"HSE06": 1.74, "DD-r²SCAN": 1.85, "HISS": 2.2, "r²SCAN": 0.76}, "distance_between_the_minima_u½Å": {"HSE06": 5.28, "DD-r²SCAN": 5.26, "HISS": 5.29, "r²SCAN": 5.28}, "longest_move_of_an_atom_Å": {"HSE06": 0.84, "DD-r²SCAN": 0.82, "HISS": 0.85, "r²SCAN": 0.8}, "part_of_each_relaxation_energy_from_ions_beyond_the_cell_eV": 0.27, "states": [{"charge": 0, "net_spin_μB": 0, "structure_in_HSE06": "One Mg lies on a 7-fold site of Zr, with 7 O at 2.05 to 2.37 Å. Of the host's other atoms, these have drawn together: O–O from 2.80 to 1.46 Å. Of the host's other atoms, these have drawn apart: O–Zr from 2.16 to 3.05 Å.", "relaxation_is_a_rough_one_from_an_extended_curve_in": "HSE06, DD-r²SCAN and r²SCAN", "relaxation_energy_eV": {"HSE06": 2.81, "DD-r²SCAN": 2.91, "HISS": 3.66, "r²SCAN": 1.94}, "phonon_energy_meV": {"HSE06": 92, "DD-r²SCAN": 91, "HISS": 100, "r²SCAN": 82}, "Huang_Rhys_factor": {"HSE06": 31.0, "DD-r²SCAN": 32.0, "HISS": 37.0, "r²SCAN": 23.0}}, {"charge": -1, "net_spin_μB": 1, "structure_in_HSE06": "One Mg lies on a 7-fold site of Zr, with 7 O at 2.02 to 2.61 Å.", "relaxation_is_a_rough_one_from_an_extended_curve_in": "HSE06, HISS and r²SCAN", "relaxation_energy_eV": {"HSE06": 4.09, "DD-r²SCAN": 4.05, "HISS": 4.68, "r²SCAN": 3.77}, "phonon_energy_meV": {"HSE06": 36, "DD-r²SCAN": 37, "HISS": 39, "r²SCAN": 34}, "Huang_Rhys_factor": {"HSE06": 110.0, "DD-r²SCAN": 110.0, "HISS": 120.0, "r²SCAN": 110.0}}], "electron_capture": {"reaction": "Mg_Zr(0) + e⁻ → Mg_Zr(-1)", "centre": "neutral", "energy_released_eV": {"HSE06": 3.55, "DD-r²SCAN": 4.16, "HISS": 3.94, "r²SCAN": 3.39}, "barrier_rests_on_an_extended_curve_in": "HSE06, DD-r²SCAN, HISS and r²SCAN", "barrier_on_the_curves_eV": {"HSE06": 0.03, "DD-r²SCAN": 0.0, "HISS": 0.06, "r²SCAN": 0.02}, "Marcus's_barrier_eV": {"HSE06": 0.0, "DD-r²SCAN": 0.03, "HISS": 0.0, "r²SCAN": 0.03}, "emitted_light_eV": {"DD-r²SCAN": 0.11}, "no_cross_section": "No usable electron–phonon coupling was obtained."}, "hole_capture": {"reaction": "Mg_Zr(-1) + h⁺ → Mg_Zr(0)", "centre": "attractive", "energy_released_eV": {"HSE06": 1.74, "DD-r²SCAN": 1.85, "HISS": 2.2, "r²SCAN": 0.76}, "Marcus's_barrier_eV": {"HSE06": 0.21, "DD-r²SCAN": 0.19, "HISS": 0.23, "r²SCAN": 0.38}, "absorbed_light_that_frees_the_carrier_eV": {"DD-r²SCAN": 5.9}, "no_cross_section": "No usable electron–phonon coupling was obtained."}, "agreement_between_methods": {"the_level_lies": {"in the gap's lower half": "HSE06, DD-r²SCAN, HISS and r²SCAN"}, "the_lower_barrier_on_the_curves_is": {"the electron's": "HSE06, DD-r²SCAN, HISS and r²SCAN"}, "the_electron's_capture_is": {"not inverted": "HSE06, HISS and r²SCAN", "inverted": "DD-r²SCAN"}, "the_hole's_capture_is": {"not inverted": "HSE06, DD-r²SCAN, HISS and r²SCAN"}, "range_of_λ_among_the_hybrids_as_percent_of_its_mean": 19}, "atoms_in_HSE06": {"orbital_that_takes_the_carrier": "By Löwdin's projections at x = 0.5 and one k-point, which can make like atoms differ, it has 45% on O2 (mostly p) and 32% on O6 (mostly p), and 3% on the half of the atoms that is furthest from the defect.", "bonds_and_near_distances_that_change_most_Å_from_0_to_-1": ["O6–O2 1.456 → 2.762", "O2–Zr3 3.054 → 2.254", "O7–Mg1 2.374 → 2.608", "Zr2–O6 2.219 → 1.989", "O6–Zr1 2.224 → 2.021", "O6–Mg1 2.293 → 2.138"], "columns": "atom | place at x = 0, in Å from the defect's middle | move to x = 1, in Å | moments at x = 0 and 1, in μB | Bader charges likewise", "nearest_atoms": ["Mg1 | 0.00 0.00 0.00 | -0.07 -0.06 -0.14 | 0.00 0.01 | 1.77 1.77", "O1 | 0.65 1.29 1.44 | -0.01 -0.04 -0.02 | 0.00 0.00 | -1.43 -1.42", "O2 | -1.21 -1.67 -0.10 | -0.07 0.03 0.84 | 0.00 0.82 | -0.77 -0.84", "O3 | -1.79 0.95 -0.37 | -0.04 -0.05 0.05 | 0.00 0.01 | -1.36 -1.37", "O4 | 1.08 1.35 -1.25 | 0.00 0.02 -0.01 | 0.00 0.00 | -1.42 -1.41", "O5 | 1.48 -1.37 -1.06 | 0.05 0.01 0.06 | 0.00 0.00 | -1.42 -1.42", "O6 | -1.14 -1.30 -1.51 | 0.27 0.35 -0.40 | 0.00 0.02 | -0.79 -1.35", "O7 | 0.98 -1.34 1.70 | 0.14 -0.05 0.07 | 0.00 0.00 | -1.40 -1.38", "Zr1 | -2.60 0.25 -2.14 | 0.10 -0.05 -0.03 | 0.00 0.00 | 2.71 2.72", "Zr2 | 0.41 -2.46 -2.60 | -0.06 0.09 0.00 | 0.00 0.00 | 2.73 2.71", "Zr3 | -0.41 -2.46 2.73 | -0.04 0.03 -0.06 | 0.00 0.00 | 2.70 2.72", "O8 | -1.66 -0.92 3.30 | -0.03 0.00 0.01 | 0.00 0.05 | -1.35 -1.32", "Zr4 | -3.03 -2.87 0.33 | -0.04 -0.03 0.10 | 0.00 0.01 | 2.72 2.71", "O9 | -0.50 -1.57 -4.30 | 0.09 -0.16 -0.23 | 0.00 0.00 | -1.35 -1.34"]}, "curves_in_HSE06": {"columns": "x | Q in u½Å | the cell's energy in eV above its own minimum, of Mg_Zr(0) | of Mg_Zr(-1). Brackets mark a point that the curve leaves out, as one charge's electrons are changing their state there or before it, and a dash one that wasn't obtained.", "points": ["-0.25 | -1.32 | 2.664 | –", "-0.20 | -1.04 | 1.450 | –", "-0.14 | -0.74 | 0.630 | –", "-0.10 | -0.51 | 0.269 | (3.933)", "0.00 | 0.00 | 0.000 | (3.490)", "0.12 | 0.66 | 0.269 | 2.546", "0.25 | 1.32 | 0.825 | 1.595", "0.38 | 1.98 | 1.434 | 0.982", "0.50 | 2.64 | 1.964 | 0.625", "0.62 | 3.30 | 2.305 | 0.413", "0.75 | 3.96 | 2.439 | 0.239", "0.88 | 4.62 | 2.471 | 0.068", "1.00 | 5.28 | (2.478) | 0.000", "1.18 | 6.24 | (2.608) | 0.158", "1.35 | 7.14 | (2.984) | 0.614", "1.52 | 8.05 | (3.711) | 1.423", "1.69 | 8.94 | (4.893) | 2.643"]}, "host_crystal": {"primitive_cell_Å": ["5.1534 0.0000 -0.0098", "0.0000 5.2249 0.0000", "-0.8617 0.0000 5.2606"], "supercell_matrix": [[-1, -2, -1], [1, -2, 1], [-2, 1, 1]], "nearest_image_Å": 12.5, "means_over_directions_in_r²SCAN": {"optical_permittivity": 4.86, "static_permittivity": 20.1, "mean_longitudinal_optical_phonon_meV": 87}, "masses_of_one_band_and_valley_in_HSE06": {"electron": {"density_of_states": 3.1, "harmonic_mean": 1.4}, "hole": {"density_of_states": 3.3, "harmonic_mean": 2.6}}}, "notes_on_the_results": {"notes_with_values_in_HSE06_unless_they_name_another_method": ["At the other charge's structure Mg_Zr(0) has a lower electronic state than the one whose values are given: by 1.33 eV in HISS (net spin 0 μB).", "Mg_Zr(-1) is never the lowest charge (a negative U), by at least 0.35 eV: 0 and -2 are equal at 1.39 eV from the valence band's edge.", "In HSE06, DD-r²SCAN, HISS and r²SCAN an atom moves by over 0.6 Å, so one straight vibration describes the change only roughly.", "In DD-r²SCAN the carrier changes its orbital on the defect between the minima. The curves keep to one orbital, so barriers beyond that change are less sure."]}, "run_times": ["HSE06 relaxation and search for lower electronic states in our DFT code, 3 runs (144 atoms): 23 to 67 s each on one H100.", "HSE06 in our DFT code: both charges' relaxations, the points of both curves, and the searches for lower electronic states (144 atoms): 236 s on one H100.", "HSE06 relaxation of the perfect supercell, and band edges in the primitive cell, in our DFT code (144 atoms): 16 s on one H200.", "HSE06 electron–phonon couplings with the band edges in our DFT code (144 atoms): 58 s on one H100.", "DD-r²SCAN in our DFT code: both charges' relaxations, the points of both curves, and the searches for lower electronic states (144 atoms): 303 s on one H100.", "DD-r²SCAN relaxation of the perfect supercell, and band edges in the primitive cell, in our DFT code (144 atoms): 24 s on one H200.", "HISS in our DFT code: both charges' relaxations, the points of both curves, and the searches for lower electronic states (144 atoms): 342 s on one H100.", "HISS relaxation of the perfect supercell, and band edges in the primitive cell, in our DFT code (144 atoms): 33 s on one H200.", "r²SCAN in our DFT code: both charges' relaxations, the points of both curves, and the searches for lower electronic states (144 atoms): 945 s on 32 vCPUs (AMD EPYC 9755).", "r²SCAN relaxation of the perfect supercell, and band edges in the primitive cell, in our DFT code (144 atoms): 12 s on 32 vCPUs (AMD EPYC)."]}